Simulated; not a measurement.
{"formula": "La2YbNiPt2Pb3", "space_group": "Amm2", "property": "Bader charges", "method": {"name": "r²SCAN, with Bader's analysis of the density", "program": "our DFT code", "known_error": "In our tests on over 100 crystals, our DFT code's and VASP's mean charges of an element differed by 0.01 e in the median, and by about 0.3 e at most, in perchlorates, where our DFT code's match a calculation with all the electrons."}, "notes": ["A Bader charge is not an oxidation state: in a salt it's usually smaller, and in an alloy it also counts how the atoms share the space.", "Our own script averages the atoms' charges, and gives any maximum of the density on a bond between two like atoms of a non-metal or metalloid to those atoms.", "Electrons between the atoms, as in an electride, count as an atom's unless the density has a maximum there.", "The values leave out spin–orbit coupling.", "The remaining notes are on the crystal's structure and ground state.", "r²SCAN binds trivalent Yb too weakly, by about 0.6 eV for each Yb atom beyond its usual error, and divalent YbCl₂ by 0.4, in our tests against measurement. It also puts Yb's filled 4f levels too high, which narrows the gap of a compound of divalent Yb or closes it."], "caution": "The crystal's structure or ground state is in some doubt; see the notes after the results.", "structure": {"cell": {"a": 4.025, "b": 13.533, "c": 7.802}, "sites": [["La", "4d", 0, 0.2072, 0], ["Yb", "2a", 0, 0, 0.3822], ["Ni", "2a", 0, 0, 0.793], ["Pt", "4e", 0.5, 0.1654, 0.2927], ["Pb", "2b", 0.5, 0, 0.0432], ["Pb", "4e", 0.5, 0.1195, 0.6665]], "relaxed_in": "r²SCAN", "starting_structure": "a calculated one from the Open Quantum Materials Database"}, "values": {"mean_charges_e": {"La": 1.5, "Yb": 1.45, "Ni": -0.47, "Pt": -1.51, "Pb": -0.32}, "mean_basin_volumes_Å3": {"La": 21.6, "Yb": 16.8, "Ni": 16.4, "Pt": 28.0, "Pb": 26.8}}, "ground_state": {"method": "r²SCAN", "program": "our DFT code", "energy_above_hull_meV_per_atom": 4, "magnetic_order": "antiferromagnetic", "kind_of_order_is_decided_in_this_method": false}, "notes_on_the_results": {"notes": ["The remaining notes are on the crystal's structure and ground state.", "The magnetic order is undecided, since the lowest states are too close to rank with confidence. DFT often gives a metal weak moments that the real one lacks, so this one's may not be real.", "Spin–orbit coupling takes the ground state's density of states at the Fermi level from 0.78 to 1.24 per eV per atom. So large a change may come from a sharp peak, and is then unreliable.", "Spin–orbit coupling takes the ground state's largest spin moment from 0.24 to 0.16 μB."]}, "run_times": {"this_property": ["Our DFT code, r²SCAN single point with Bader charges, with its SCF unconverged (18 atoms, 240 k-points, spin-polarised): 21 min on 16 vCPUs (Intel Xeon).", "Our DFT code, r²SCAN single point with Bader charges (18 atoms, 240 k-points, spin-polarised): 22 min on 16 vCPUs (AMD EPYC).", "Together these used 11 vCPU-hours."]}}